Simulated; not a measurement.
{"material": "amorphous SiO₂/largely crystalline HfO₂ with an oxide layer of 75% Ga and 25% Be", "family": "dipole layers between amorphous silica and largely crystalline hafnia", "design": {"dopant": "Be", "codopant": "Ga", "share": 75}, "added_cations_1e14_per_cm2": {"Be": 1.81, "Ga": 5.44}, "method": "Learned potentials made this structure. NEP89 quenched the two films, and PET-MAD relaxed them, and then, with every mass set to 25 u, melted the middle of the stack at 5000 K, held it at 3200 K for 4.5 ps, cooled it to 1400 K in 9 ps and then to 100 K, and relaxed it. r²SCAN at 500 eV (PAW, Γ point, dipole correction) then relaxed it for up to 12 steps, towards 0.12 eV/Å. Atoms tagged 0 stayed where the potentials put them, and those tagged 2 moved as one body. The undoped stacks' and crystalline oxides' values were calculated beforehand in the DFT code, with the same PAW files. A threshold shift is the vacuum step of a blank, which is the same stack with a layer of HfO₂, less this stack's.", "check_against_measurements": "This method missed its check: for six elements, differences between mean shifts were 0.32 V off, where 0.25 was allowed and predicting no change gives 0.44. That supports a large change's direction, and not its size. The other quantities are unchecked. No measured shift was compared for Be. No measured shift was compared for Ga.", "limits": "There is no silicon channel, gate metal or fixed charge, and the layer was put at the interface by hand. The potentials have no explicit long-range electrostatics. PET-MAD's energies favour large dipoles more than r²SCAN's do, so it probably exaggerates differences between layers. The slab's free faces can set its gap. The melt's height is fixed by an assumed volume for each oxide, which the added thickness mostly repeats.", "note": "This is one small glass. Its step scatters from glass to glass by 0.6 to 1.2 V, depending on the layer, so only the mean of many is a prediction. A state's shares are as the DFT code divides it among the atoms, and another division would give other shares.", "zero_of_the_shifts": "The blank only adds HfO₂ to HfO₂, which should shift nothing, yet its vacuum step lies 0.26 ± 0.05 V from that of the stack with no layer, for an unknown cause. So the zero of these shifts is unsure by about that much, and those from the blank were mostly more negative than the measured ones.", "threshold_shift_of_all_cells_V": {"mean": 0.163, "standard_error": 0.08, "cells": 128, "mean_from_the_stack_with_no_layer": 0.428}, "r2SCAN": {"vacuum_step_hafnia_less_silica_eV": -1.601, "slab_gap_eV": 3.961, "highest_filled_state_shares": {"O": 0.96, "Si": 0.0, "Hf": 0.04, "Ga": 0.0, "Be": 0.0}, "lowest_empty_state_shares": {"O": 0.56, "Si": 0.03, "Hf": 0.07, "Ga": 0.31, "Be": 0.03}, "threshold_shift_V": 0.853, "largest_force_left_eV_per_angstrom": 0.119, "dopants": {"Be": {"effective_coordination_number": 3.41, "oxygen_bond_angstrom": 1.6, "share_of_its_oxygens_on_Si": 0.29, "share_of_its_oxygens_on_Hf": 0.43}, "Ga": {"effective_coordination_number": 3.81, "oxygen_bond_angstrom": 1.844, "share_of_its_oxygens_on_Si": 0.24, "share_of_its_oxygens_on_Hf": 0.53}}, "Si_O_Si_bridges": 44, "oxygens_on_one_Si": 8, "O_O_bonds": 0}, "structure_from_the_learned_potentials": {"cell_angstrom": [10.5, 10.5, 28.0], "elements": "O Si Si O Si Si O O O O O O O O Si Si O Si O O Si O Si O O O O O O O O O Si Si Si Si O Si O O O O O O O O O Si Si Si O O Si O Si Si Si O O Si O Si O O O O O O O O Si O O O O Hf O Hf Hf O O Hf O O Hf O O O O O O O O O Hf O O O O Hf Hf O Hf Hf Hf O O Hf O Hf O O Hf Hf Hf O Hf O Hf Hf O Hf O O O O O O O O O O O O Hf O O Hf O O Hf Hf O O Ga Ga O O Ga O O Ga O Ga O O O Be O Be O O Ga", "tags": "0011110101001001111010101000011110000011100111111000010001011110000010012121122121112112222211121212122112222122222112121111111221211112222112121111111111111111111", "positions_angstrom": [[3.792, 8.636, 7.552], [7.759, 6.128, 5.819], [9.746, 1.085, 9.368], [7.372, 8.538, 10.835], [0.104, 8.579, 8.793], [0.45, 6.254, 10.55], [2.529, 9.743, 5.623], [4.073, 5.001, 9.717], [0.84, 8.974, 7.426], [9.375, 7.605, 8.444], [9.82, 1.981, 7.955], [0.315, 0.647, 5.935], [0.969, 7.646, 9.816], [5.934, 2.507, 5.529], [5.158, 8.145, 8.293], [7.276, 10.182, 10.89], [7.62, 1.446, 14.831], [3.132, 1.273, 8.99], [3.543, 2.78, 13.961], [5.305, 6.587, 7.911], [9.617, 2.821, 11.799], [7.894, 6.068, 7.43], [4.316, 3.975, 13.109], [7.062, 10.428, 5.483], [6.388, 3.018, 9.796], [6.581, 5.103, 5.371], [7.075, 1.338, 7.681], [5.059, 8.904, 5.246], [7.426, 7.683, 5.41], [5.134, 8.028, 9.892], [0.227, 6.659, 12.067], [5.995, 0.368, 10.136], [6.731, 4.082, 11.046], [0.003, 4.905, 5.958], [1.467, 10.311, 6.708], [2.9, 5.617, 5.752], [6.392, 8.9, 7.551], [5.436, 4.038, 5.836], [3.155, 4.133, 11.956], [5.451, 7.448, 12.379], [8.359, 0.578, 10.054], [0.161, 3.307, 5.805], [8.515, 2.015, 5.632], [5.707, 3.733, 12.283], [4.404, 8.588, 14.457], [10.266, 2.181, 10.444], [2.748, 2.737, 9.644], [8.334, 0.602, 13.634], [6.083, 1.572, 8.992], [7.073, 1.446, 6.062], [10.377, 5.223, 7.557], [4.625, 1.343, 8.26], [3.629, 8.592, 5.916], [6.661, 5.739, 10.712], [6.535, 8.962, 5.912], [9.963, 1.967, 6.335], [4.356, 5.309, 8.176], [0.37, 3.519, 12.556], [9.2, 5.596, 5.237], [2.824, 4.189, 10.375], [3.012, 0.178, 10.186], [6.186, 7.353, 10.98], [10.484, 10.117, 9.415], [1.372, 5.433, 5.284], [4.016, 4.548, 5.165], [2.956, 5.472, 7.378], [5.168, 4.098, 7.452], [2.117, 0.875, 7.782], [8.249, 3.673, 11.53], [3.246, 7.139, 5.344], [9.157, 5.873, 8.41], [7.319, 0.032, 12.496], [4.268, 7.427, 22.835], [10.103, 6.855, 14.752], [0.77, 10.241, 22.79], [5.804, 10.21, 18.696], [4.143, 9.207, 19.235], [0.77, 3.621, 21.3], [4.27, 8.873, 21.313], [7.787, 3.685, 19.178], [6.022, 5.036, 20.818], [2.437, 4.904, 18.649], [2.436, 6.775, 18.791], [5.566, 9.327, 16.96], [4.269, 3.62, 21.302], [0.863, 3.551, 15.421], [0.78, 1.075, 15.173], [6.022, 10.286, 20.828], [0.769, 4.986, 22.775], [7.768, 10.24, 22.79], [7.772, 4.987, 22.775], [2.52, 5.035, 20.819], [6.137, 1.339, 17.452], [9.949, 8.692, 17.042], [0.48, 2.052, 16.901], [7.767, 2.183, 22.831], [0.778, 3.851, 19.114], [7.767, 7.427, 22.834], [4.58, 5.19, 14.167], [6.019, 6.282, 22.405], [6.31, 5.166, 18.538], [4.268, 2.181, 22.833], [0.77, 8.874, 21.315], [1.547, 2.478, 13.781], [7.659, 2.289, 16.617], [2.52, 2.506, 21.018], [9.52, 7.76, 21.023], [7.77, 8.874, 21.314], [9.518, 10.286, 20.833], [4.439, 2.642, 17.554], [6.019, 7.76, 21.022], [2.519, 10.287, 20.831], [9.519, 6.281, 22.405], [9.518, 1.039, 22.414], [2.519, 6.282, 22.405], [9.09, 0.953, 17.226], [9.591, 10.021, 18.59], [0.77, 2.183, 22.83], [9.412, 4.769, 18.616], [6.019, 1.035, 22.412], [2.555, 1.861, 17.296], [5.706, 7.777, 15.916], [7.486, 7.913, 15.317], [4.279, 1.228, 19.008], [2.352, 9.561, 17.016], [6.189, 3.778, 16.998], [7.719, 9.45, 19.117], [9.519, 2.508, 21.02], [4.274, 10.239, 22.787], [2.884, 7.209, 16.182], [4.271, 4.986, 22.775], [5.421, 6.401, 17.312], [0.84, 8.957, 19.175], [9.341, 3.494, 16.996], [1.332, 7.766, 17.547], [9.52, 5.035, 20.818], [6.018, 2.507, 21.019], [7.768, 3.622, 21.301], [2.52, 7.761, 21.023], [4.317, 3.977, 19.103], [2.571, 0.154, 18.735], [2.519, 1.037, 22.413], [8.037, 6.132, 18.356], [0.77, 7.427, 22.834], [0.388, 5.338, 15.451], [9.2, 8.361, 15.356], [1.462, 0.548, 12.864], [9.392, 9.928, 14.199], [3.311, 5.538, 15.419], [1.254, 8.911, 14.481], [3.245, 4.376, 16.831], [2.869, 8.914, 15.367], [9.303, 1.63, 12.864], [1.125, 7.285, 13.475], [1.504, 5.075, 10.222], [2.783, 8.371, 12.369], [0.642, 0.947, 18.66], [0.565, 10.334, 14.152], [0.491, 5.803, 17.297], [4.235, 8.099, 12.954], [9.522, 5.594, 9.956], [1.842, 5.721, 14.279], [2.374, 9.991, 11.681]]}, "structure_after_r2SCAN": {"cell_angstrom": [10.5, 10.5, 28.0], "elements": "O Si Si O Si Si O O O O O O O O Si Si O Si O O Si O Si O O O O O O O O O Si Si Si Si O Si O O O O O O O O O Si Si Si O O Si O Si Si Si O O Si O Si O O O O O O O O Si O O O O Hf O Hf Hf O O Hf O O Hf O O O O O O O O O Hf O O O O Hf Hf O Hf Hf Hf O O Hf O Hf O O Hf Hf Hf O Hf O Hf Hf O Hf O O O O O O O O O O O O Hf O O Hf O O Hf Hf O O Ga Ga O O Ga O O Ga O Ga O O O Be O Be O O Ga", "tags": "0011110101001001111010101000011110000011100111111000010001011110000010012121122121112112222211121212122112222122222112121111111221211112222112121111111111111111111", "positions_angstrom": [[3.792, 8.636, 7.552], [7.759, 6.128, 5.819], [9.794, 1.049, 9.347], [7.414, 8.472, 10.733], [0.134, 8.55, 8.792], [0.464, 6.214, 10.498], [2.529, 9.743, 5.623], [4.064, 4.976, 9.72], [0.84, 8.974, 7.426], [9.372, 7.606, 8.469], [9.82, 1.981, 7.955], [0.315, 0.647, 5.935], [1.041, 7.554, 9.711], [5.934, 2.507, 5.529], [5.158, 8.145, 8.293], [7.306, 10.115, 10.794], [7.626, 1.423, 14.64], [3.147, 1.257, 8.964], [3.691, 2.714, 13.982], [5.305, 6.587, 7.911], [9.651, 2.811, 11.726], [7.894, 6.068, 7.43], [4.397, 3.883, 13.05], [7.062, 10.428, 5.483], [6.412, 2.985, 9.752], [6.581, 5.103, 5.371], [7.075, 1.338, 7.681], [5.059, 8.904, 5.246], [7.426, 7.683, 5.41], [5.135, 8.018, 9.889], [0.18, 6.722, 11.969], [6.023, 0.318, 10.074], [6.774, 4.047, 10.982], [0.003, 4.905, 5.958], [1.467, 10.311, 6.708], [2.9, 5.617, 5.752], [6.392, 8.9, 7.551], [5.436, 4.038, 5.836], [3.166, 3.905, 11.935], [5.486, 7.401, 12.32], [8.398, 0.507, 9.976], [0.161, 3.307, 5.805], [8.515, 2.015, 5.632], [5.766, 3.654, 12.207], [4.44, 8.809, 14.135], [10.309, 2.17, 10.386], [2.735, 2.711, 9.588], [8.347, 0.558, 13.481], [6.086, 1.552, 8.972], [7.073, 1.446, 6.062], [10.377, 5.223, 7.557], [4.625, 1.343, 8.26], [3.629, 8.592, 5.916], [6.682, 5.698, 10.643], [6.535, 8.962, 5.912], [9.963, 1.967, 6.335], [4.356, 5.309, 8.176], [0.368, 3.509, 12.525], [9.2, 5.596, 5.237], [2.832, 4.125, 10.358], [3.099, 0.148, 10.137], [6.227, 7.305, 10.92], [10.566, 10.082, 9.463], [1.372, 5.433, 5.284], [4.016, 4.548, 5.165], [2.956, 5.472, 7.378], [5.168, 4.098, 7.452], [2.117, 0.875, 7.782], [8.291, 3.669, 11.462], [3.246, 7.139, 5.344], [9.157, 5.873, 8.41], [7.313, -0.054, 12.393], [4.284, 7.354, 22.478], [10.19, 6.824, 14.586], [0.787, 10.169, 22.433], [5.845, 10.154, 18.338], [4.179, 9.162, 18.884], [0.786, 3.549, 20.943], [4.287, 8.8, 20.956], [7.806, 3.637, 18.794], [6.038, 4.964, 20.461], [2.438, 4.865, 18.315], [2.554, 6.735, 18.404], [5.638, 9.257, 16.609], [4.286, 3.548, 20.945], [1.003, 3.544, 15.259], [0.8, 1.095, 15.002], [6.038, 10.214, 20.471], [0.786, 4.914, 22.418], [7.784, 10.168, 22.432], [7.788, 4.915, 22.418], [2.536, 4.963, 20.462], [6.175, 1.31, 17.152], [9.984, 8.679, 16.744], [0.487, 2.085, 16.736], [7.784, 2.11, 22.474], [0.767, 3.736, 18.728], [7.784, 7.355, 22.477], [4.657, 5.196, 13.971], [6.035, 6.21, 22.048], [6.292, 5.157, 18.164], [4.284, 2.108, 22.476], [0.786, 8.802, 20.958], [1.66, 2.467, 13.644], [7.68, 2.327, 16.381], [2.537, 2.434, 20.661], [9.536, 7.688, 20.666], [7.786, 8.802, 20.957], [9.535, 10.214, 20.476], [4.465, 2.598, 17.219], [6.035, 7.687, 20.665], [2.535, 10.215, 20.474], [9.535, 6.209, 22.048], [9.534, 0.967, 22.057], [2.536, 6.21, 22.048], [9.107, 1.019, 17.046], [9.614, 9.981, 18.276], [0.786, 2.111, 22.473], [9.414, 4.78, 18.276], [6.035, 0.963, 22.055], [2.573, 1.865, 17.052], [5.731, 7.76, 15.478], [7.53, 7.858, 14.94], [4.336, 1.188, 18.688], [2.385, 9.584, 16.731], [6.189, 3.766, 16.66], [7.745, 9.383, 18.78], [9.535, 2.435, 20.662], [4.29, 10.166, 22.43], [2.99, 7.282, 15.838], [4.287, 4.914, 22.418], [5.456, 6.352, 16.86], [0.862, 8.875, 18.848], [9.36, 3.566, 16.622], [1.405, 7.76, 17.224], [9.537, 4.963, 20.461], [6.034, 2.435, 20.662], [7.785, 3.55, 20.944], [2.536, 7.689, 20.666], [4.343, 3.935, 18.773], [2.624, 0.151, 18.434], [2.536, 0.965, 22.056], [8.021, 6.117, 18.038], [0.786, 7.355, 22.477], [0.446, 5.283, 15.208], [9.231, 8.314, 15.09], [1.5, 0.549, 12.718], [9.428, 9.916, 14.026], [3.392, 5.577, 15.208], [1.282, 8.929, 14.272], [3.287, 4.367, 16.552], [2.932, 9.017, 15.088], [9.308, 1.56, 12.687], [1.208, 7.281, 13.311], [1.512, 5.012, 10.275], [2.777, 8.292, 12.16], [0.686, 0.878, 18.404], [0.577, 10.354, 13.998], [0.559, 5.788, 17.056], [4.243, 8.14, 12.728], [9.53, 5.552, 9.935], [1.914, 5.696, 14.057], [2.331, 9.941, 11.551]]}, "run_times": ["melt and quench of 2 cells with the learned potential PET-MAD, 64 runs (163 atoms): 2,956 to 6,486 s each on 4 vCPUs (AMD EPYC).", "r²SCAN relaxation, 128 runs (163 atoms): 114 to 1,093 s each on 16 vCPUs (AMD EPYC, Intel Xeon).", "HSE06 single point, 4 runs (163 atoms): 380 to 1,127 s each on 16 vCPUs (AMD EPYC, Intel Xeon)."]}